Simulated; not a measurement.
{"formula": "ZnAlSbTe", "space_group": "R3m", "property": "point defect", "of": {"defect": "Zn vacancy"}, "method": {"name": "HSE06 supercell at one k-point, with the atoms held where r²SCAN+rVV10 left them after a search in PBEsol, and corrected for its size", "program": "VASP 6.6.1, with our DFT code for the band gap and the permittivities, and pydefect 0.10.1 for the correction", "known_error": "This sort of defect wasn't checked systematically, but donors' levels deeper than 0.1 eV were 0.3 eV from measured ones on average, and anion vacancies' 0.5 eV; it binds localised holes less deeply than our study in r²SCAN, by up to 2 eV in the widest gaps."}, "notes": ["Charges from +2 to −2 were calculated, in a supercell of 48 atoms whose images lie 11.5 Å apart. There, at one mean-value k-point, away from Γ, VASP relaxed 13 defect structures with PBEsol, and then, with r²SCAN+rVV10, the best at each charge that the defect held. A relaxation stops, often at its first step in the second functional, once it is predicted to gain under 4 meV more in the first or 8 meV in the second, and that gain is counted. One that runs out of steps may have up to 50 meV left. The size correction (after Kumagai and Oba) uses a static permittivity of 11.0 to 11.2 by axis.", "At a charge of 0 or above, the vacancy's holes can bond the anions around it in many ways. So further starting structures brought those anions together, or moved one towards the empty site. The most promising new structures, if any, were also relaxed in r²SCAN+rVV10, and count where it finds them clearly lower. A still lower one isn't ruled out.", "The remaining notes are on the crystal's structure and ground state.", "The gap in r²SCAN+rVV10 is typically 20 to 30% too narrow, by our tests.", "With spin–orbit coupling a gap in r²SCAN+rVV10 is usually too narrow, so it needn't be nearer the real one than the gap without."], "caution": "Some of these results are doubtful; see the notes after them.", "values": {"host_band_gap_eV": 2.05, "stable_charges": [0, -1, -2], "further_charges_may_be_stable": true, "transition_levels": [{"charges": "0/-1", "above_valence_band_eV": null, "below_conduction_band_eV": null}, {"charges": "-1/-2", "above_valence_band_eV": 0.72, "below_conduction_band_eV": 1.33}]}, "structure": {"cell": {"a": 4.33, "c": 21.197}, "sites": [["Zn", "3a", 0, 0, 0], ["Al", "3a", 0, 0, 0.4969], ["Sb", "3a", 0, 0, 0.1229], ["Te", "3a", 0, 0, 0.6225]], "relaxed_in": "r²SCAN+rVV10", "starting_structure": "a calculated one from the Alexandria database"}, "ground_state": {"method": "r²SCAN+rVV10", "program": "our DFT code", "energy_above_hull_meV_per_atom": 9, "magnetic_order": "none"}, "notes_on_the_results": {"notes": ["VASP then ran HSE06 on two of the defect's structures and on the perfect cell, with the atoms held. Those are the states that were stable in r²SCAN or might become so, and the hybrid hasn't tested any other charge. The valence-band top is the perfect cell's highest level, moved by r²SCAN's step from its k-point to the true top, and the gap of 2.1 eV is HSE06's by our DFT code. These values leave out spin–orbit coupling, which narrows the ground state's gap by 0.22 eV.", "As the Fermi level rises through the gap, the defect's charge goes from 0 to −1, then −2. (0/−1) isn't settled: at a charge of 0, a further hole may well be held like the one before it, but this method can't show by how much. (−1/−2) lies 0.72 eV above the valence-band top and 1.33 eV below the conduction-band bottom. It isn't known whether the defect can turn positive.", "Counting from the valence-band top, the study from r²SCAN+rVV10's energies, in the same gap, has (0/−1) not settled; (−1/−2) at 0.78 eV. That study's energy at a charge of −1 isn't plain r²SCAN's, whose self-interaction tends to spread a carrier. The trapped hole's energy is taken from its orbital, as calculated in the same structure without that carrier.", "At a charge of −2, its nearest Sb (at first 2.60 Å away) moves about 0.2 Å inwards, and its 3 nearest Te (at first 2.67 Å away) move about 0.15 Å inwards. At a charge of −1, with one unpaired electron and 59% of the atoms' spin on one Sb, its nearest Sb (at first 2.60 Å away) moves about 0.05 Å outwards, and its 3 nearest Te (at first 2.67 Å away) move about 0.2 Å inwards.", "With self-interaction taken out, the study in r²SCAN traps a hole 0.78 eV from the valence-band top, at a charge of −1. Methods can differ by half an eV or more on such a carrier, even on one structure."]}, "run_times": {"this_property": ["Our DFT code, r²SCAN single point, 2 runs (4 atoms): 4 s (108 k-points) and 7 s (392 k-points) on 4 vCPUs (Intel Xeon 6975P-C).", "Our DFT code, r²SCAN single point with band energies, 3 runs (4 atoms): from 6 s (196 k-points, bands at 4 k-points) to 7 s (108 k-points, bands at 9 k-points) on 4 vCPUs, summing to 20 s.", "Our DFT code, HSE06 single point (4 atoms, 108 k-points): 27 s on 16 vCPUs (AMD EPYC).", "Our DFT code, r²SCAN DFPT Γ-point phonons, permittivity and Born charges with their ground state (4 atoms, 196 k-points, further k-points of its own for the field's response): 30 s on 16 vCPUs (AMD EPYC).", "pydefect, finite-size charge corrections, 15 runs: 2 to 3 s each on 4 vCPUs, summing to 34 s.", "Its runs, timed or not, include those on the perfect crystal, and the semilocal search for the defect's structures."]}}